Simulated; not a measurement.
{"formula": "LiLa4RhO8", "space_group": "Cmmm", "property": "altermagnetism and spin splitting", "method": {"name": "r²SCAN", "program": "dft", "known_error": "Its classing of a given order agreed with a second analysis for all 137 antiferromagnets in our tests, so it is as sure as the calculated order and structure."}, "notes": ["The remaining notes are on the crystal's structure and ground state.", "r²SCAN can choose the wrong magnetic order, or give one to a crystal that really has none."], "caution": "The crystal's structure or ground state is in some doubt; see the notes after the results.", "values": {"is_altermagnet": false, "largest_spin_moment_within_a_sphere_μB": 1.05}, "structure": {"cell": {"a": 5.746, "b": 12.536, "c": 5.697}, "sites": [["Li", "2a", 0, 0, 0], ["La", "4i", 0, 0.3517, 0], ["La", "4j", 0, 0.1503, 0.5], ["Rh", "2c", 0.5, 0, 0.5], ["O", "8m", 0.25, 0.25, 0.2477], ["O", "8o", 0.2548, 0, 0.2592]], "relaxed_in": "r²SCAN", "starting_structure": "a calculated one, made by putting other elements into a structure from the Materials Project or the Crystallography Open Database and relaxing it with the learned potential PET-OMat"}, "ground_state": {"method": "r²SCAN", "program": "dft", "energy_above_hull_meV_per_atom": 17, "magnetic_order": "antiferromagnetic"}, "notes_on_the_results": {"notes": ["In the calculated order, spins are opposed in all of the Rh–Rh pairs at 5.70 Å and in all at 5.75 Å. The real crystal's pattern can be another.", "It isn't an altermagnet, since a translation takes one spin's atoms to the other's, which makes the two spins' bands the same at every k-point. None of the orders that were searched is one.", "The remaining notes are on the crystal's structure and ground state.", "The crystal lies 17 meV per atom above another structure of this formula, one built by analogy with a form of LiLa₄NiO₈, in space group Cmmm too but with its atoms arranged differently.", "Without a U, the gap in r²SCAN of a compound with moments on an open d shell can be several times too narrow.", "The ground state leaves out spin–orbit coupling, which is strong on Rh, and can change or remove the moments, and with them the order and any gap."]}}